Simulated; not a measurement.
{"formula": "Cs2Ni(SO4)2·6H2O", "space_group": "P2_1/c", "property": "electric field gradients and quadrupole couplings", "method": {"name": "r²SCAN+U (U = 2.4 eV on Ni)", "program": "our DFT code", "known_error": "In our tests on 74 crystals, none a known magnet or with a U, 83 quadrupole couplings lay typically 10% from the measured ones, but small ones can be far off, and in four salts with nearly degenerate d orbitals Fe's Mössbauer splittings were mostly 1.6 to 3 times too large."}, "notes": ["The gradients are for atoms at rest. Vzz is the tensor's principal value of largest size. A coupling is the size of eQVzz/h, for the isotope's tabulated quadrupole moment Q (Stone, IAEA, INDC(NDS)-0833, 2021). A site's number counts its element's sites in the structure's order.", "The gradient at Ni is less sure than the known error says. In our repeats of gradients over 0.3 × 10²¹ V/m² that passed our other checks, our DFT code's and VASP's sizes differed by over a quarter at 17 of 48 sites of Ni and 12 of 44 of Ir, against 4% of all others.", "The gradients are those of the magnetic state, whose order, uneven filling of the orbitals or slight distortion can give a site a gradient or an asymmetry that the structure's symmetry forbids. Where it makes a site's atoms differ, the largest is given. An NQR line leaves out the hyperfine field of that order, which would split it.", "Our tests had no ²H. Where water or a CH₃, NH₃ or NH₄ group turns, a measured coupling is an average, and can be far smaller.", "The remaining notes are on the crystal's structure and ground state.", "In our tests on oxides of divalent Mn or Ni, the gap in r²SCAN with a U was mostly too narrow, by up to 1.8 eV.", "r²SCAN+U can choose the wrong magnetic order, or give one to a crystal that really has none."], "caution": "Some of these results are doubtful; see the notes after them.", "values": {"sites": {"Cs": {"Vzz_1e21_V_per_m2": 3.2, "asymmetry": 0.87, "isotope": "133Cs", "quadrupole_coupling_size_MHz": 0.266, "highest_NQR_line_MHz": 0.052}, "Ni": {"Vzz_1e21_V_per_m2": -2.31, "asymmetry": 0.67, "isotope": "61Ni", "quadrupole_coupling_size_MHz": 9.06, "highest_NQR_line_MHz": 4.86}, "H1": {"Vzz_1e21_V_per_m2": 3.3, "asymmetry": 0.11, "isotope": "2H", "quadrupole_coupling_size_MHz": 0.228, "highest_NQR_line_MHz": 0.178}, "H2": {"Vzz_1e21_V_per_m2": 3.3, "asymmetry": 0.12, "isotope": "2H", "quadrupole_coupling_size_MHz": 0.228, "highest_NQR_line_MHz": 0.178}, "H3": {"Vzz_1e21_V_per_m2": 3.42, "asymmetry": 0.12, "isotope": "2H", "quadrupole_coupling_size_MHz": 0.236, "highest_NQR_line_MHz": 0.184}, "H4": {"Vzz_1e21_V_per_m2": 3.23, "asymmetry": 0.13, "isotope": "2H", "quadrupole_coupling_size_MHz": 0.223, "highest_NQR_line_MHz": 0.174}, "H5": {"Vzz_1e21_V_per_m2": 3.27, "asymmetry": 0.12, "isotope": "2H", "quadrupole_coupling_size_MHz": 0.226, "highest_NQR_line_MHz": 0.176}, "H6": {"Vzz_1e21_V_per_m2": 3.44, "asymmetry": 0.11, "isotope": "2H", "quadrupole_coupling_size_MHz": 0.238, "highest_NQR_line_MHz": 0.185}, "S": {"Vzz_1e21_V_per_m2": -0.61, "asymmetry": 0.92, "isotope": "33S", "quadrupole_coupling_size_MHz": 1.03, "highest_NQR_line_MHz": 0.581}, "O1": {"Vzz_1e21_V_per_m2": -13.2, "asymmetry": 0.69, "Vzz_axis": "at 85° to the line to its nearest atom, an H", "isotope": "17O", "quadrupole_coupling_size_MHz": 8.18, "highest_NQR_line_MHz": 2.28}, "O2": {"Vzz_1e21_V_per_m2": 13.6, "asymmetry": 0.14, "Vzz_axis": "towards a neighbouring S", "isotope": "17O", "quadrupole_coupling_size_MHz": 8.44, "highest_NQR_line_MHz": 2.52}, "O3": {"Vzz_1e21_V_per_m2": -13.0, "asymmetry": 0.77, "Vzz_axis": "at 84° to the line to its nearest atom, an H", "isotope": "17O", "quadrupole_coupling_size_MHz": 8.02, "highest_NQR_line_MHz": 2.2}, "O4": {"Vzz_1e21_V_per_m2": 13.5, "asymmetry": 0.05, "Vzz_axis": "towards a neighbouring S", "isotope": "17O", "quadrupole_coupling_size_MHz": 8.38, "highest_NQR_line_MHz": 2.51}, "O5": {"Vzz_1e21_V_per_m2": -12.8, "asymmetry": 0.68, "Vzz_axis": "at 83° to the line to its nearest atom, an H", "isotope": "17O", "quadrupole_coupling_size_MHz": 7.93, "highest_NQR_line_MHz": 2.21}, "O6": {"Vzz_1e21_V_per_m2": 13.4, "asymmetry": 0.11, "Vzz_axis": "towards a neighbouring S", "isotope": "17O", "quadrupole_coupling_size_MHz": 8.29, "highest_NQR_line_MHz": 2.48}, "O7": {"Vzz_1e21_V_per_m2": 13.5, "asymmetry": 0.16, "Vzz_axis": "towards a neighbouring S", "isotope": "17O", "quadrupole_coupling_size_MHz": 8.37, "highest_NQR_line_MHz": 2.5}}}, "structure": {"cell": {"a": 6.362, "b": 12.744, "c": 9.227, "beta": 106.93}, "sites": [["Cs", "4e", 0.3543, 0.1452, 0.6302], ["Ni", "2a", 0, 0, 0], ["H", "4e", 0.0152, 0.6809, 0.6493], ["H", "4e", 0.0737, 0.5942, 0.7745], ["H", "4e", 0.0844, 0.1283, 0.2344], ["H", "4e", 0.3079, 0.6383, 0.5234], ["H", "4e", 0.3145, 0.0977, 0.2076], ["H", "4e", 0.3331, 0.558, 0.404], ["S", "4e", 0.259, 0.6457, 0.1039], ["O", "4e", 0.0119, 0.1071, 0.8312], ["O", "4e", 0.0588, 0.6825, 0.1415], ["O", "4e", 0.1579, 0.1113, 0.1577], ["O", "4e", 0.1978, 0.5784, 0.9677], ["O", "4e", 0.2943, 0.563, 0.499], ["O", "4e", 0.3865, 0.7375, 0.0789], ["O", "4e", 0.3986, 0.5836, 0.2332]], "relaxed_in": "r²SCAN+U (U = 2.4 eV on Ni)", "starting_structure": "a calculated one from the Materials Project"}, "ground_state": {"method": "r²SCAN+U", "program": "our DFT code", "energy_above_hull_meV_per_atom": 0, "magnetic_order": "ferromagnetic", "kind_of_order_is_decided_in_this_method": false}, "notes_on_the_results": {"notes": ["By Löwdin's projections, O2's p orbital along the axis of Vzz holds 1.44 electrons, and the two across it 1.79 each on average; O4's p orbital along the axis of Vzz holds 1.44 electrons, and the two across it 1.78 each on average; O7's p orbital along the axis of Vzz holds 1.44 electrons, and the two across it 1.78 each on average. These counts move charge from anions to cations, so they compare only between sites with like neighbours, and to about 0.03 electron. In our tests such counts followed large changes of a gradient, but not always those of about 10%.", "Where the asymmetry is near 1, Vzz's sign and axis say little.", "The remaining notes are on the crystal's structure and ground state.", "The magnetic order is undecided, since the lowest states are too close to rank with confidence."]}, "run_times": {"this_property": ["Our DFT code, r²SCAN+U single point with electric field gradients (62 atoms, 63 k-points, spin-polarised): 95 s on 16 vCPUs (AMD EPYC).", "Our DFT code, r²SCAN+U single point (62 atoms, 63 k-points, spin-polarised): 1.9 min on 16 vCPUs (AMD EPYC).", "Together these used 56 vCPU-minutes."]}}